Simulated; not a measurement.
{"subject": "Diffusion of one Si adatom on bare MgO(100)", "series": ["Adatoms on bare MgO(100), in which the adatom changes", "Si adatoms on bare faces of compounds and semiconductors, in which the substrate changes"], "substrate": "The cell has Mg₄₈O₄₈ and one adatom, in 11.87 × 11.87 Å at 90°, and is 19.7 Å high. The slab was cut from the bulk crystal, with 3 planes, of which the lowest is held. Its back is bare. Its lattice constants are r²SCAN+rVV10's. The clean slab was relaxed in each semilocal method, also from one random shake, which found nothing lower by over 0.02 eV.", "method": {"r²SCAN+rVV10": "Plane-wave PAW in the DFT code, with a cutoff of 570 eV (the middle of a smooth one), 2 × 2 k-points shifted off Γ, Gaussian smearing of 0.01 eV extrapolated to zero, and a dipole correction. Spin is collinear, with a free moment. Each site and saddle is converged to 0.03 eV/Å on DFT's own forces, and each saddle's DFT curvature along its path is negative or nearly zero, unless a doubt says otherwise. Forces had an SCF tolerance of 1e-6 eV an atom, which is looser than the default. Each energy had the default, and the program's search for lower electronic states.", "rev-vdW-DF2": "Converged in the same way in the same cell, with a cutoff of 510 eV. Its points began at r²SCAN+rVV10's, and it had no search of its own for other sites or paths.", "PBEsol": "Converged in the same way in the same cell, with a cutoff of 510 eV. Its points began at r²SCAN+rVV10's, and it had no search of its own for other sites or paths.", "HSE06+D3(BJ)": "Single points on r²SCAN+rVV10's structures, at 510 eV, with the search for lower electronic states. D3 has its published weights, under which its coefficients can jump along a path, so the barriers are HSE06's without it. Only each route's highest saddle was repeated.", "search": "The learned potential PET-MAD-S v1.6.0, corrected to this case's 21 r²SCAN+rVV10 points, proposed the structures. From 6 unlike places it found 1 site and traced 2 paths between sites. Exchange with the surface's atoms isn't covered. Every energy here is DFT's, but which sites a saddle joins, and the stability of each point in other directions, rest on that corrected potential. Routes that stop at a minimum beneath the surface weren't sought.", "left_out": "The energies have no zero-point or thermal part, and no spin–orbit coupling. The cell is neutral, and the surface has no defects but those named."}, "known_errors": ["Against 87 measured barriers on flat faces, mostly of metals, r²SCAN+rVV10's median error is 26% (0.08 eV), more often too high than too low, which misses our mark of 20%. Between cases that share an adatom or a substrate and differ by over 0.1 eV, it has the right order in 169 of 186 pairs, with a mean error of 47% of the mean difference. The measurements have errors too, and those of different laboratories sometimes differ severalfold. Only 9 of them aren't on metals (Ge(001), Si(001), TiO2(110), graphene), and there the median error is 31% (0.09 eV), or 26% in PBEsol.", "Against 26 measured adsorption energies of metal atoms, nearly all on metals, r²SCAN+rVV10's median error is 26% (0.53 eV; always guessing the measured median gives 15%), and it binds too strongly in 21. That misses our mark of 10%.", "A harder search from other starts, begun on another potential, was made for 19 random cases of this sort (4 slower ones, on the less symmetric faces above all, had not ended, and may do worse). It changed 1 of 18 barriers by over 0.03 eV (+0.12 eV), and 3 more had a value in only one of the searches. Rearranged structures are only met by chance, and it met one over 0.1 eV below the usual search's lowest in 4 of those cases. In one its lowest site was 0.1 eV (3%) lower.", "Thicker or wider slabs of this sort weren't tried with an adatom."], "meanings": "An adsorption energy is from the clean slab and the free atom, and is negative where the atom binds. A barrier for hopping is the highest saddle on the lowest route that was found from the adatom's lowest site to a copy of it, less that site's energy. A structure counts as rearranged, and not as a site, if an atom of the slab has left its place, or if the adatom lies over 2 Å below where it would touch the slab from above (by covalent radii).", "doubts": ["Some of these results are doubtful; see the notes after them."], "energies_eV": {"barrier for hopping, in the easiest direction": {"r²SCAN+rVV10": 1.045, "rev-vdW-DF2": 0.754, "PBEsol": 0.702, "HSE06": 0.911}, "adsorption energy": {"r²SCAN+rVV10": -2.247, "rev-vdW-DF2": -1.989, "PBEsol": -2.202, "HSE06+D3(BJ)": -2.31}}, "agreement_between_methods": ["The barrier for hopping spans 0.343 eV among these 4 methods, or 40% of their mean size.", "The adsorption energy spans 0.321 eV among these 4 methods, or 15% of their mean size.", "They agree on the sign of each energy that more than one of them gives."], "rates_per_second": {"about": "At 25, 100, 250 and 400 °C, for crossing one copy of that saddle from the site that its barrier counts from, by transition-state theory with no tunnelling or recrossing. Every method takes r²SCAN+rVV10's prefactors, which treat the adatom alone, on a held slab, as a quantum harmonic oscillator. The prefactors haven't been checked against measurements, and an error of 0.1 eV in a barrier changes a rate 49-fold at 25 °C and 5.6-fold at 400 °C.", "hopping, in the easiest direction": {"prefactor": "2.0e12, 2.0e12, 2.0e12, 2.0e12 (from vibrations of 3.9, 3.9 and 10.3 THz at the site, and 8.7 and 9.0 THz across the saddle)", "r²SCAN+rVV10": "4.4e-6, 1.6e-2, 1.7e2, 3.1e4", "rev-vdW-DF2": "3.6e-1, 1.3e2, 1.1e5, 4.6e6", "PBEsol": "2.7e0, 6.7e2, 3.5e5, 1.1e7", "HSE06": "8.0e-4, 1.0e0, 3.4e3, 3.1e5", "fastest_over_slowest": "6.3e5, 4.3e4, 2.0e3, 3.7e2"}}, "routes_in_r²SCAN+rVV10": {"barrier for hopping, in the easiest direction": "Routes of this height span the whole plane. On the corrected potential one of them has 1 move, of 3.0 Å, and advances by (0.0, 3.0) Å."}, "sites_and_saddles_in_r²SCAN+rVV10": {"lowest site": {"nearest_neighbours_A": "1 O at 1.81, 4 Mg at 2.90", "height_over_the_clean_slab's_outermost_atom_A": 1.9, "most_displaced_atom_of_the_slab": "Mg, by 0.11 Å", "adatom's_Bader_charge_e": 0.03, "adatom's_Hirshfeld_moment_muB": 1.28, "cell's_moment_muB": 2.0, "highest_filled_and_lowest_empty_level_at_the_sampled_k_points_from_the_vacuum_eV": {"r²SCAN+rVV10": [-3.99, -2.05], "HSE06+D3(BJ)": [-4.21, -1.81]}, "atoms_around_the_adatom_A": "Si 0.00 0.00 0.00; O 0.00 0.00 -1.81; Mg -1.55 1.55 -1.90; Mg -1.55 -1.55 -1.90; Mg 1.55 1.55 -1.90; Mg 1.55 -1.55 -1.90; O -2.97 0.00 -1.93; O 0.00 -2.97 -1.93; O 0.00 2.97 -1.93; O 2.97 0.00 -1.93; Mg 0.00 0.00 -4.04"}, "saddle of the hop": {"energy_over_the_lowest_site_eV": 1.045, "nearest_neighbours_A": "2 O at 2.13, 2 Mg at 2.44", "height_over_the_clean_slab's_outermost_atom_A": 1.71, "most_displaced_atom_of_the_slab": "Mg, by 0.24 Å", "adatom's_Bader_charge_e": -0.09, "adatom's_Hirshfeld_moment_muB": 0.0, "highest_filled_and_lowest_empty_level_at_the_sampled_k_points_from_the_vacuum_eV": {"r²SCAN+rVV10": [-3.04, -1.8], "HSE06+D3(BJ)": [-3.34, -1.65]}, "adatom's_rough_share_of_the_motion_along_the_path": 0.93, "atoms_around_the_adatom_A": "Si 0.00 0.00 0.00; O -1.41 0.00 -1.59; O 1.42 0.00 -1.59; Mg 0.00 1.72 -1.73; Mg 0.00 -1.72 -1.73; Mg -2.97 1.52 -1.72; Mg -2.97 -1.52 -1.72; Mg 2.97 1.52 -1.72; Mg 2.97 -1.52 -1.72; O -1.51 3.03 -1.77; O -1.51 -3.03 -1.77; O 1.52 3.03 -1.77; O 1.52 -3.03 -1.77; Mg -1.46 0.00 -3.81; Mg 1.46 0.00 -3.81; O 0.00 1.49 -3.81; O 0.00 -1.49 -3.81"}}, "clean_surface": {"band_edges_on_a_Γ_centred_2x2_mesh_from_the_vacuum_eV": {"r²SCAN+rVV10": [-5.46, -1.36], "HSE06+D3(BJ)": [-6.11, -1.22]}, "the_same_at_the_k_points_of_the_adatom's_runs,_which_can_miss_the_edges": {"r²SCAN+rVV10": [-5.54, -1.15], "HSE06+D3(BJ)": [-6.19, -1.01]}}, "free_atom": {"moment_muB": {"r²SCAN+rVV10": 2.0, "rev-vdW-DF2": 2.0, "PBEsol": 2.0, "HSE06+D3(BJ)": 2.0}}, "notes_on_the_results": {"doubts": ["For the saddle of the hop, the program warned in HSE06+D3(BJ) that D3's coefficients switch near this geometry, which affects the adsorption energy.", "In r²SCAN+rVV10, rev-vdW-DF2, PBEsol and HSE06+D3(BJ) the spin differs between a site and its saddle. The barrier assumes that it changes freely, and a crossing of the two states elsewhere on the path could lie higher."]}, "run_times": ["r²SCAN+rVV10 relaxation of a clean slab (96 atoms): 101 s on 16 vCPUs (AMD EPYC).", "search for sites and paths on the learned potential PET-MAD-S v1.6.0 (97 atoms): 104 s on 8 vCPUs (AMD EPYC).", "r²SCAN+rVV10 single points that steer the search in the DFT code, 4 runs (97 atoms): 81 to 723 s each on 16 vCPUs (AMD EPYC, AMD EPYC 9755, Intel Xeon).", "search for sites and paths on the learned potential PET-MAD-S v1.6.0, corrected to the DFT points so far, 3 runs (97 atoms): 133 to 228 s each on 8 vCPUs (AMD EPYC).", "r²SCAN+rVV10 points that settle a minimum, and its search for lower states, in the DFT code (97 atoms): 447 s on 16 vCPUs (AMD EPYC).", "r²SCAN+rVV10 points that settle a saddle, and its search for lower states, in the DFT code, 2 runs (97 atoms): 592 to 3,107 s each on 16 vCPUs (Intel Xeon).", "r²SCAN+rVV10 single point of a clean slab, with the search for lower states, in the DFT code (96 atoms): 78 s on 16 vCPUs (AMD EPYC).", "r²SCAN+rVV10 states of a free atom in the DFT code (1 atoms): 167 s on 8 vCPUs (AMD EPYC).", "r²SCAN+rVV10 single point of a clean slab, for its band edges, in the DFT code (96 atoms): 11 s on one H200.", "r²SCAN+rVV10 single points for the adatom's vibrations in the DFT code, 2 runs (97 atoms): 202 to 496 s each on 16 vCPUs (AMD EPYC 9755).", "rev-vdW-DF2 relaxation of a clean slab, 2 runs (96 atoms): 23 to 86 s each on 16 vCPUs (AMD EPYC).", "rev-vdW-DF2 single point of a clean slab, with the search for lower states, in the DFT code (96 atoms): 56 s on 16 vCPUs (AMD EPYC).", "rev-vdW-DF2 states of a free atom in the DFT code (1 atoms): 146 s on 8 vCPUs (AMD EPYC).", "rev-vdW-DF2 points that settle a minimum, and its search for lower states, in the DFT code (97 atoms): 354 s on 16 vCPUs (Intel Xeon).", "rev-vdW-DF2 points that settle a saddle, and its search for lower states, in the DFT code (97 atoms): 376 s on 16 vCPUs (AMD EPYC).", "PBEsol relaxation of a clean slab, 2 runs (96 atoms): 11 to 59 s each on 16 vCPUs (AMD EPYC).", "PBEsol single point of a clean slab, with the search for lower states, in the DFT code (96 atoms): 64 s on 16 vCPUs (AMD EPYC).", "PBEsol states of a free atom in the DFT code (1 atoms): 57 s on 8 vCPUs (AMD EPYC).", "PBEsol points that settle a minimum, and its search for lower states, in the DFT code (97 atoms): 550 s on 16 vCPUs (Intel Xeon).", "PBEsol points that settle a saddle, and its search for lower states, in the DFT code (97 atoms): 217 s on 16 vCPUs (AMD EPYC).", "HSE06+D3(BJ) single point of a clean slab, with the search for lower states, in the DFT code (96 atoms): 37 s on one H200.", "HSE06+D3(BJ) states of a free atom in the DFT code (1 atoms): 137 s on 8 vCPUs (AMD EPYC).", "HSE06+D3(BJ) single point of a clean slab, for its band edges, in the DFT code (96 atoms): 11 s on one H200.", "HSE06+D3(BJ) single points, with the search for lower states, in the DFT code (97 atoms): 78 s on one H100."]}